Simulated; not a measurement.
{"formula": "La3Ru2Ge7", "space_group": "Cmmm", "property": "orbital make-up of the electronic states", "method": {"name": "r²SCAN, with Löwdin's projections of the states", "program": "our DFT code", "known_error": "In our tests on 61 crystals, our DFT code and VASP agreed within 0.05 eV on a centre and 1 point on a share nine times in ten, but another choice of orbitals often changes a share by 10 to 60% of itself, and typically moves a centre by 0.1 eV, or by 0.3 for an early metal's d and 0.7 for a metal's p."}, "notes": ["Our DFT code projects the states on free atoms' orbitals, made orthogonal by Löwdin's method, and our own script averages over energy, so counts and shares are approximate.", "A shell's centre is the mean energy of the middle 80% of its filled states, over all its element's atoms, and its marks are the means around their 10% and 90% points. Its count includes its share of the bonds, so a formally empty shell has one too.", "Energies are from the Fermi level, and states are counted down to −12 eV, or −17 for La 5d, Ge 4s and Ge 4p. A shell may have gaps between its marks, so its centre is a mean and needn't be a level. Weight in a distant band can pull a mark far out, and the centre too.", "Densities of states are of both spins, and are converged to about 5%, except beside narrow peaks and in dips. Those at the Fermi level are averaged over about 0.1 eV, so beside a steep edge they take in its tail.", "The rest of the states lies in shells that aren't named, such as most elements' outer s, or in no orbital, as between the atoms. Most metals' empty p shells aren't projected on, so their neighbours' counts and shares take in part of that weight.", "The d shell of La is wide enough to take in part of the neighbours' states, so its weight in the filled states and at the Fermi level can be too high.", "The f shell of La is empty in the free atom, so its count is mixed in from other states, and its weight in the filled states and at the Fermi level depends much on the projection."], "structure": {"cell": {"a": 4.411, "b": 26.036, "c": 4.443}, "sites": [["La", "2a", 0, 0, 0], ["La", "4j", 0, 0.3162, 0.5], ["Ru", "4i", 0, 0.1266, 0], ["Ge", "2c", 0.5, 0, 0.5], ["Ge", "4i", 0, 0.2202, 0], ["Ge", "4i", 0, 0.4132, 0], ["Ge", "4j", 0, 0.0876, 0.5]], "relaxed_in": "r²SCAN", "starting_structure": "a calculated one from the Alexandria database"}, "values": {"filled_shells": {"La 5d": {"electrons_per_atom": 2.2, "centre_eV": -2.72, "lower_mark_eV": -8.5, "upper_mark_eV": -0.5}, "La 4f": {"electrons_per_atom": 0.2, "centre_eV": -1.64, "lower_mark_eV": -5.6, "upper_mark_eV": -0.2}, "Ru 4d": {"electrons_per_atom": 7.4, "centre_eV": -2.58, "lower_mark_eV": -4.9, "upper_mark_eV": -0.8}, "Ge 4s": {"electrons_per_atom": 1.4, "centre_eV": -8.45, "lower_mark_eV": -10.2, "upper_mark_eV": -4.5}, "Ge 4p": {"electrons_per_atom": 2.6, "centre_eV": -2.78, "lower_mark_eV": -6.7, "upper_mark_eV": -0.7}}, "states_at_the_fermi_level_per_eV_per_atom": 0.41, "mean_states_per_eV_per_atom_in_ranges_from_the_fermi_level": {"−1.5 to 0 eV": 0.64, "−0.3 to 0 eV": 0.43, "0 to 0.3 eV": 0.51, "0 to 1.5 eV": 0.42}, "shares_at_the_fermi_level_percent": {"Ge 4p": 37, "Ru 4d": 25, "La 5d": 22, "Ge 4s": 6, "La 4f": 5, "the rest": 4}, "states_at_the_fermi_level_per_eV_per_atom_of_its_element": {"La 5d": 0.37, "La 4f": 0.09, "Ru 4d": 0.62, "Ge 4s": 0.041, "Ge 4p": 0.27}}, "ground_state": {"method": "r²SCAN", "program": "our DFT code", "energy_above_hull_meV_per_atom": 59, "magnetic_order": "none"}, "notes_on_the_results": {"notes": ["Within 1.5 eV of the Fermi level the density of states, per eV and atom and averaged over about 0.1 eV, is highest (0.82) at the lower end of that range. Within 1.5 eV of the Fermi level it is lowest (0.26) at +1.00 eV."]}, "run_times": {"this_property": ["Our DFT code, r²SCAN single point with density of states (12 atoms, 8×8×8 k-mesh, 15×15×15 k-mesh for the density of states): 48 s on 16 vCPUs (AMD EPYC)."]}}